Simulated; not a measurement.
{"formula": "ScIrPdGa", "space_group": "F-43m", "property": "plasma frequency and Fermi velocity", "method": {"name": "r²SCAN", "program": "The DFT code and BoltzTraP2 26.3.1", "known_error": "In our tests on 28 metals, its plasma frequencies missed the measured ones by 13% in the median and were mostly too high, most of all in the magnets Fe and FeSn, at 1.7 and 2.6 times the measured."}, "notes": ["BoltzTraP2 interpolated the bands from 120 irreducible k-points. The sums over the Fermi surface are at 300 K, without spin–orbit coupling. The plasma frequency is Drude's, unscreened. All electrons are taken to have one mean free path λ, which isn't calculated. Correlations that make electrons heavier are left out."], "structure": {"cell": {"a": 6.28}, "sites": [["Sc", "4a", 0, 0, 0], ["Ir", "4c", 0.25, 0.25, 0.25], ["Pd", "4d", 0.75, 0.75, 0.75], ["Ga", "4b", 0.5, 0.5, 0.5]], "relaxed_in": "r²SCAN", "starting_structure": "a calculated one from the Alexandria database"}, "values": {"plasma_frequency_eV": 5.5, "rms_fermi_velocity_1e5_m_per_s": 5.96, "resistivity_times_mean_free_path_1e-16_ohm_m2": 9.87}, "ground_state": {"method": "r²SCAN", "program": "dft", "energy_above_hull_meV_per_atom": 40, "magnetic_order": "none"}, "notes_on_the_results": {"notes": ["On their own k-mesh, these sums have 0.50 states per eV and atom at the Fermi level."]}, "run_times": {"this_property": ["r²SCAN single point with band energies, 3 runs (4 atoms, 9×9×9 k-mesh): from 13 s (bands at 56 k-points) to 22 s (bands at 320 k-points) on 4 vCPUs (Intel Xeon), summing to 50 s.", "BoltzTraP2, band interpolation and Boltzmann transport, 2 runs (4 atoms, 3 bands): 7 s (56 irreducible k-points) and 9 s (120 irreducible k-points) on 4 vCPUs (AMD EPYC).", "Together these used 4.4 vCPU-minutes."]}}